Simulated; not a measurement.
{"formula": "Ba4RuRe2O12", "space_group": "R-3m", "property": "Mössbauer parameters", "of": {"nucleus": "99Ru"}, "method": {"name": "r²SCAN", "program": "dft", "known_error": "In our tests its isomer shifts missed 11 measured ones by 0.06 mm/s on average, of a range of 1.9."}, "notes": ["The parameters are for atoms at rest. Velocities are for the γ ray of 89.4 keV. The coupling is eQVzz, for the excited level's tabulated quadrupole moment Q of +231 mb (Stone, IAEA, INDC(NDS)-0833, 2021).", "The isomer shift is against Ru metal, from the density at the nucleus by a straight line that is fitted to the measured shifts of 11 sites. Four of those are complex ions, which we calculated in salts of our own choice. We haven't compared this nucleus's calculated couplings with measured ones.", "Spin–orbit coupling is left out, which can move the gradients at and beside Re. In our tests it moved some heavy elements' by next to nothing, and Bi's in Bi₂Se₃ by over half."], "values": {"sites": {"Ru": {"isomer_shift_mm_per_s": -0.71, "quadrupole_coupling_mm_per_s": -0.02, "Vzz_1e21_V_per_m2": -0.22, "asymmetry": 0, "Vzz_axis": "along c"}}}, "structure": {"cell": {"a": 5.688, "c": 27.781}, "sites": [["Ba", "6c", 0, 0, 0.1322], ["Ba", "6c", 0, 0, 0.2906], ["Ru", "3a", 0, 0, 0], ["Re", "6c", 0, 0, 0.4175], ["O", "18h", 0.1563, 0.8437, 0.4533], ["O", "18h", 0.1606, 0.8394, 0.6242]], "relaxed_in": "r²SCAN", "starting_structure": "a guess, made by putting other elements into another crystal's structure, and relaxing or resizing it with learned potentials"}, "ground_state": {"method": "r²SCAN", "program": "dft", "energy_above_hull_meV_per_atom": 0, "magnetic_order": "none"}, "notes_on_the_results": {"notes": ["By Löwdin's projections, Ru's d orbitals hold 6.58 electrons, and dxy + dx²−y² − (dxz + dyz)/2 − dz² is −0.03, with z along the axis of Vzz. These counts move charge from anions to cations, so they compare only between sites with like neighbours, and to about 0.03 electron. A positive imbalance makes Vzz more positive, but uneven p orbitals, which aren't counted, often outweigh it.", "The remaining notes are on the crystal's structure and ground state.", "At its size, the gap in r²SCAN is typically 20 to 40% too narrow, by our tests, and can be under half the real one."]}, "run_times": {"this_property": ["r²SCAN single point with electric field gradients (19 atoms, 196 k-points): 25 s on 4 vCPUs (Intel Xeon).", "r²SCAN single point (19 atoms, 196 k-points): 42 s on 4 vCPUs (Intel Xeon).", "Together these used 4.5 vCPU-minutes."]}}